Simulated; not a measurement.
{"formula": "NbVMo6", "space_group": "Amm2", "property": "relaxed structure and formation energy", "method": {"name": "r²SCAN", "program": "dft", "known_error": "On alloys and other crystals with few anions or none in our tests, it missed measured formation enthalpies by 0.05 eV per atom and volumes by 1.5% on average. Its competing phases and elements may have used any of our builds. Put on one zero, their energies agreed within 0.13 meV per atom in nine of ten, but about one magnetic run in fifty ended in another state."}, "notes": ["A learned potential took the relaxation's first steps, and DFT finished it. No distortion of lower symmetry was looked for, except any that an order of spins or orbitals brings, so the crystal may be unstable against one.", "The hull is built from a list of measured and predicted phases of these elements, in the same method. Most of those were relaxed by a learned potential and then loosely by DFT, which in a few left the potential's cell as it was.", "In our tests the cohesive energies of 22 transition metals missed by 0.4 eV per atom on average, and a compound carries its elements' errors in proportion.", "The states at the Fermi level are averaged over about 0.1 eV.", "A label such as Mo1 counts that element's sites, in the structure's order.", "The formation energy is relative to bcc Nb, bcc V and bcc Mo.", "Our list of phases has no other structure of this formula, so none was compared."], "values": {"formation_energy_eV_per_atom": -0.084, "energy_above_hull_meV_per_atom": 15, "cohesive_energy_eV_per_atom": 5.69, "band_gap_eV": 0.0, "states_at_fermi_level_per_eV_per_atom": 0.48, "unenhanced_sommerfeld_coefficient_mJ_per_K2_per_mol_of_atoms": 1.12, "density_g_per_cm3": 9.59, "volume_Å3_per_atom": 15.58, "magnetic_order": "none", "dimensions_of_bonding": 3, "is_polar": true, "nearest_neighbours_Å": {"Mo–Mo": 2.7, "Nb–Mo": 2.71, "V–Mo": 2.71}, "neighbours": {"Nb": "12 Mo (8 at 2.71 to 2.74 and 4 at 3.15 to 3.16 Å) and 2 V at 3.13 Å", "V": "12 Mo (8 at 2.71 to 2.74 and 4 at 3.13 to 3.15 Å) and 2 Nb at 3.13 Å", "Mo1": "10 Mo (8 at 2.70 to 2.75 and 2 at 3.16 Å), 2 V at 3.13 Å and 2 Nb at 3.15 Å", "Mo2": "10 Mo (2 at 2.72, 6 at 2.73 and 2 at 3.16 Å), 2 V at 3.15 Å and 2 Nb at 3.16 Å", "Mo3": "10 Mo (4 at 2.70 to 2.75 and 6 at 3.13 to 3.17 Å), 2 Nb at 2.71 and 2.74 Å and 2 V at 2.72 Å", "Mo4": "2 V at 2.71 and 2.74 Å, 10 Mo (4 at 2.72 to 2.73 and 6 at 3.12 to 3.18 Å) and 2 Nb at 2.74 Å"}, "lowest_mixture_of_other_formulas": [{"formula": "NbMo2", "space_group": "I4/mmm", "share_of_atoms": 0.375, "formation_energy_eV_per_atom": -0.114, "structure_is_from": "OQMD"}, {"formula": "V2Mo7", "space_group": "P-3m1", "share_of_atoms": 0.375, "formation_energy_eV_per_atom": -0.098, "structure_is_by_analogy": true}, {"formula": "VMo5", "space_group": "Cmmm", "share_of_atoms": 0.25, "formation_energy_eV_per_atom": -0.078, "structure_is_from": "Alexandria"}], "energy_above_that_mixture_meV_per_atom": 15}, "structure": {"cell": {"a": 4.449, "b": 6.301, "c": 8.893}, "sites": [["Nb", "2a", 0, 0, 0], ["V", "2b", 0.5, 0, 0.2478], ["Mo", "2a", 0, 0, 0.4956], ["Mo", "2b", 0.5, 0, 0.7478], ["Mo", "4d", 0, 0.2482, 0.2482], ["Mo", "4e", 0.5, 0.2474, 0.4977]], "relaxed_in": "r²SCAN", "before_relaxation": {"source": "a calculated one from the Alexandria database", "space_group": "Amm2", "cell": {"a": 4.471, "b": 6.328, "c": 8.953}, "sites": [["Nb", "2a", 0, 0, 0], ["V", "2b", 0.5, 0, 0.2484], ["Mo", "2a", 0, 0, 0.4962], ["Mo", "2b", 0.5, 0, 0.748], ["Mo", "4d", 0, 0.2481, 0.2485], ["Mo", "4e", 0.5, 0.2471, 0.4979]]}}, "notes_on_the_results": {"notes": ["The relaxed crystal is itself among the listed phases, one from Alexandria.", "No lower state came from starting with parallel or opposed spins."]}, "run_times": {"relaxation_and_ground_state": ["The learned potential PET-OMat, first guess at the structure, which DFT may not use (8 atoms): 9 s on 4 vCPUs (AMD EPYC).", "r²SCAN single point, 8 runs (8 atoms): from 12 s (240 k-points, light settings) to 28 s (672 k-points) on 4 vCPUs (AMD EPYC), summing to 2.6 min.", "r²SCAN single point, 5 runs (16 atoms, spin-polarised, light settings): from 17 s (144 k-points) to 38 s (128 k-points) on 16 vCPUs, summing to 1.8 min.", "r²SCAN relaxation, 2 runs (8 atoms): 11 s (288 k-points, 6 steps) and 15 s (672 k-points, 5 steps) on 16 vCPUs (AMD EPYC).", "r²SCAN single point with band energies (8 atoms, 441 k-points, bands at 283 k-points): 12 s on 16 vCPUs (AMD EPYC).", "Together these used 50 vCPU-minutes."]}}